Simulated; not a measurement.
{"formula": "CuIn3P2Te2", "space_group": "P-4m2", "property": "effective masses", "method": {"name": "r²SCAN+rVV10 without spin–orbit coupling or phonons, as the bare bands' conductivity masses, averaged over each edge's carriers at 300 K", "program": "The DFT code and BoltzTraP2 26.3.1"}, "notes": ["A carrier's mass is the harmonic mean over directions.", "The distance to the next band is the least at one k-point, among the states within 0.1 eV of the edge.", "A density-of-states mass gives the effective density of states at 300 K, and can lie under the conductivity mass where a band isn't parabolic.", "Spin–orbit coupling on its heavy atoms can change the masses markedly.", "Spin–orbit coupling splits a degenerate valence top, and can make the holes' density-of-states mass lighter.", "The remaining notes are on the crystal's structure and ground state.", "The ground state's two gaps alone don't show whether spin–orbit coupling has inverted the bands.", "r²SCAN+rVV10 puts Cu's and Ag's filled d levels too high, so such a compound's gap is typically 0.6 to 1.1 eV too narrow, and can close.", "With spin–orbit coupling a gap in r²SCAN+rVV10 is usually too narrow, unless the bands are inverted, so it needn't be nearer the real one than the gap without."], "caution": "Some of these results are doubtful; see the notes after them.", "values": {"electron_mass_mₑ": 0.062, "electron_masses_by_direction_mₑ": {"in the ab plane": 0.059, "along c": 0.068}, "electron_density_of_states_mass_mₑ": 0.054, "effective_density_of_conduction_states_at_300_K_per_cm3": 3.1e+17, "conduction_bottom_at": "Γ", "distance_to_the_next_conduction_band_eV": 0.87, "hole_mass_mₑ": 0.45, "hole_masses_by_direction_mₑ": {"in the ab plane": 0.35, "along c": 1.1}, "hole_density_of_states_mass_mₑ": 1.3, "effective_density_of_valence_states_at_300_K_per_cm3": 3.6e+19, "valence_top_at": "Γ", "distance_to_the_next_valence_band_eV": 0.0}, "structure": {"cell": {"a": 4.264, "c": 12.131}, "sites": [["Cu", "1a", 0, 0, 0], ["In", "1d", 0, 0, 0.5], ["In", "2f", 0.5, 0.5, 0.2638], ["P", "2g", 0, 0.5, 0.3816], ["Te", "2g", 0, 0.5, 0.8846]], "relaxed_in": "r²SCAN+rVV10", "starting_structure": "a calculated one, made by putting other elements into a structure from the Materials Project or the Crystallography Open Database and relaxing it with the learned potential PET-OMat"}, "ground_state": {"method": "r²SCAN+rVV10", "program": "dft", "energy_above_hull_meV_per_atom": 12, "magnetic_order": "none"}, "notes_on_the_results": {"notes": ["Two bands meet at the valence top.", "The gap of these bands, 0.31 eV, is well under HSE06's with spin–orbit coupling, 0.64, so a light band's mass is probably too light."], "on_the_method": {"known_error": "These bands' gap is far from HSE06's, which our tests don't cover, and a light band's mass can then be off by a factor of two or more."}}, "run_times": {"this_property": ["r²SCAN+rVV10 single point with band energies, 2 runs (8 atoms, 100 k-points): 20 s (bands at 1 k-point) and 34 s (bands at 40 k-points) on 4 vCPUs (Intel Xeon).", "r²SCAN+rVV10 single point with band energies, 5 runs (8 atoms, 100 k-points): from 14 s (bands at 107 k-points) to 21 s (bands at 320 k-points) on 16 vCPUs (AMD EPYC), summing to 85 s.", "BoltzTraP2, band interpolation and Boltzmann transport (8 atoms, 4 bands, 623 irreducible k-points): 13 s on 4 vCPUs (Intel Xeon).", "Together these used 27 vCPU-minutes."]}}